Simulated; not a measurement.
{"formula": "Ca2AlOsO6", "space_group": "P2_1/c", "property": "refractive index and optical absorption", "method": {"name": "r²SCAN by independent particles, moved to HSE06's gap, without excitons, local fields, phonons or spin–orbit coupling", "program": "dft", "known_error": "We have no test on magnets, and in our tests on 54 other crystals with direct gaps over 1.2 eV, it missed the refractive index measured below the gap by 3% on average."}, "notes": ["Spin–orbit coupling, which is left out, may change the gap and this spectrum.", "The onsets share the error of HSE06's gap. In our one test on a magnet of a 4d or 5d metal HSE06's gap was about 2 eV wider than the measured one, and in 44 magnetic insulators of 3d metals it missed by 0.7 eV on average.", "Coordinates of k are in the reciprocal axes of the conventional cell.", "The remaining notes are on the crystal's structure and ground state.", "The magnetic orders were compared without spin–orbit coupling, which is strong on Os, and can change which is lowest.", "r²SCAN can choose the wrong magnetic order, or give one to a crystal that really has none."], "caution": "Some of these results are doubtful; see the notes after them.", "values": {"refractive_index_at_long_wavelengths": 2.21, "electronic_permittivity": 4.89, "refractive_index_at_589_nm": 2.38, "refractive_index_at_589_nm_by_polarisation": {"at 10° from a": 2.34, "along b": 2.35, "at 45° from c": 2.46}, "birefringence_at_long_wavelengths": 0.053, "birefringence_at_589_nm": 0.122, "abbe_number": null, "onset_of_direct_absorption_at_1_per_μm_eV": 2.62, "onset_above_band_gap_eV": 0.51, "onset_of_direct_absorption_at_10_per_μm_eV": 2.82, "direct_absorption_at_589_nm_per_μm": 0, "efficiency_of_an_ideal_solar_cell_0.5_μm_thick_by_direct_absorption_percent": 8.2}, "structure": {"cell": {"a": 5.316, "b": 5.381, "c": 9.225, "beta": 125.13}, "sites": [["Ca", "4e", 0.2414, 0.0407, 0.7494], ["Al", "2a", 0, 0, 0], ["Os", "2d", 0.5, 0, 0.5], ["O", "4e", 0.1675, 0.2137, 0.4623], ["O", "4e", 0.2493, 0.7067, 0.4621], ["O", "4e", 0.3183, 0.0156, 0.2457]], "relaxed_in": "r²SCAN", "starting_structure": "a guess, made by putting other elements into another crystal's structure, and relaxing or resizing it with learned potentials"}, "ground_state": {"method": "r²SCAN", "program": "dft", "energy_above_hull_meV_per_atom": 0, "magnetic_order": "antiferromagnetic"}, "notes_on_the_results": {"notes": ["Every transition is moved up by 1.23 eV, which makes the least direct gap 2.41 eV, as in HSE06. The band gap in HSE06 is 2.11 eV, and without phonons nothing is absorbed between the two.", "The transition across r²SCAN's least direct gap, at the zone-boundary point k = (0, 0, 0.5), is weak: its Kane energy 2|p|²/m is 0.03 eV, as a mean over polarisations. The first transition at that point whose mean Kane energy is 1 eV or more lies 1.88 eV higher.", "Some polarisation reaches 1 per μm at 2.59 eV, and at 2.73 eV all of them do, a spread of 0.15 eV. The first polarisation lies at 56° from c and the last at 20° from a, 89° apart.", "Up to 9 eV, the mean ε₂, smoothed by 0.1 eV, has peaks of 6.0 at 3.0 eV, 6.3 at 4.9 eV and 4.0 at 8.5 eV.", "The mean index rises by 0.2754 from 656 to 486 nm, for an Abbe number of 5.0, which doesn't count, since the crystal absorbs at or near those wavelengths.", "Sunlight (AM1.5G) offers 12.3 mA/cm² above the band gap of 2.11 eV, of which a film 500 nm thick on a mirror, with no reflection at its front, absorbs 5.0 by direct transitions. With only the radiative loss of a perfect absorber with that gap, a film's efficiency would be 8.2%. With so indirect a gap a real film also absorbs with a phonon's help, as silicon does, and could be far more efficient. That is as uncertain as the absorption near the edge.", "The shift exceeds the gap that it corrects, so the strength of the absorption near the edge is uncertain. Where that absorption is strong, the index is uncertain too, even at long wavelengths. In a magnet one shift for all transitions is crude, and those within an ion's own shell, which colour many such crystals, are missing. If p, d or f levels of Os form a band edge, spin–orbit coupling mixes them, which can brighten a weak or forbidden transition, though not one that parity forbids, and can shrink the spread between polarisations.", "The remaining notes are on the crystal's structure and ground state.", "Without a U, the gap in r²SCAN of a compound with moments on an open d shell can be several times too narrow."]}, "run_times": {"this_property": ["HSE06 single point with band energies (20 atoms, 36 k-points, bands at 8 k-points, spin-polarised): 67 s on 16 vCPUs (Intel Xeon).", "r²SCAN single point with independent-particle optics (20 atoms, 200 k-points, 100-point k-mesh for the optics, 157 bands, k·p interpolation between the k-points, spin-polarised): 61 s on 16 vCPUs (AMD EPYC).", "r²SCAN single point with independent-particle optics (20 atoms, 200 k-points, 1 k-point for the optics, 55 empty bands, spin-polarised): 54 s on 16 vCPUs (AMD EPYC).", "Together these used 49 vCPU-minutes."]}}